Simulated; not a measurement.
{"title": "HF breaking the Ge–Ge back bond of (*Ge)₂GeF₂, with NH₃ as the proton's relay, on Ge(111), with one H on each top Ge atom (after 1 HF)", "sort": "cleavage of a back bond", "process": "chemical etching, by neutral molecules or atoms in a vacuum, with no ions, light or solvent", "equation": "(*Ge)₂GeF₂ + HF(g) + NH₃(g) → (*Ge)GeF₃ + *GeH + NH₃(g)", "notation": "A star marks an atom that is bound to the rest of the solid, a dot a dangling bond, and (g) one molecule or atom in the gas.", "surface": "Ge(111), with one H on each top Ge atom. On the reacting Ge atom, F took the place of H. The surface had already been through (*Ge)₃GeF + HF(g) → (*Ge)₂GeF₂ + *GeH. Each earlier step gave the lowest such product that a search found, whatever its barrier.", "molecules": ["HF, hydrogen fluoride", "NH₃, ammonia"], "series": [{"series": "A molecule breaks one of a surface atom's bonds (the etchant: HF; the surface: Ge(111), with one H on each top Ge atom; the site: 1; the bond: to *Ge (a back bond); the atom's end groups: F₂; the atom's bonds to the solid: 2; the earlier steps: 1 × HF)", "what_changes": "the proton's relay", "here": "NH₃"}, {"series": "A molecule breaks one of a surface atom's bonds (the etchant: HF; the proton's relay: NH₃; the atom's end groups: F₂; the atom's bonds to the solid: 2; the earlier steps: 1 × HF; the kind of bond: one to the solid)", "what_changes": "the surface and its site, and where an atom has unlike bonds the one that breaks", "here": "Ge(111), with one H on each top Ge atom; site 1; (*Ge)₂GeF₂; bond to *Ge (a back bond)"}, {"series": "A molecule breaks one of a surface atom's bonds (the etchant: HF; the proton's relay: NH₃; the surface: Ge(111), with one H on each top Ge atom; the site: 1; the atom's end groups at first: F; the kind of bond: one to the solid; the earlier steps' gas: HF)", "what_changes": "the number of earlier steps on that atom", "here": "1, (*Ge)₂GeF₂, bond to *Ge (a back bond)"}], "method": {"slab": "The slab was cut from the bulk crystal, with 3 bilayers and an H-capped back. The lowest bilayer and its H are held. For this record DFT relaxed all but the 27 held atoms of the slab's 74 (Ge₅₄H₁₈F₂), in a periodic cell of 12.00 by 12.00 Å at 120° (1.25 nm²) that is 27.5 Å high. The cell's sides and the held atoms' places were set beforehand, with our DFT code, another plane-wave PAW code.", "dft": "Plane-wave PAW DFT in VASP 6.6.1, with a cutoff of 500 eV, a 2×2 mesh of k-points shifted from Γ by 0.5 and 0.5 of a step, Gaussian smearing of 0.01 eV and a dipole correction. Each gas is one molecule in a box, at the same cutoff. The PAW datasets are VASP's F_GW_new, Ge_GW, Ge_d, H_GW and N_GW_new, whose projectors are applied in real space on slabs. Of an element's two, the one with the d shell as valence is for its atoms in the bonds that the search named, those that leave, those bound to N, O or F before the step, and a gas's. Structures were converged on r²SCAN+rVV10's own forces, to 0.045 eV/Å unless a doubt says otherwise, by our optimiser, in which a learned potential only chooses the next point. Each energy is then a single point from a fresh start, with its total moment held at a whole number. Where a closed shell on a slab had orbitals that polarise easily, or a narrow gap, a start with opposed moments was tried too, and a triplet if that won, if the gap was narrow or, in r²SCAN+rVV10, if one atom had filled and empty levels close together. A molecule with a small gap was tried at other total moments. Other methods began from r²SCAN+rVV10's moments, and on a slab kept an open shell's total. The lowest state is given, and that search can miss a lower one. The values in HSE06-D3(BJ), rev-vdW-DF2 and RPBE are such single points on r²SCAN+rVV10's structures, and not those methods' own minima or saddles. RPBE has no dispersion term, so can put a state that dispersion binds, as it does a large adsorbed molecule, far too high. The values on a finer k-mesh are single points on the same structures. Short launches in RPBE start each run, seed its spins, and print the charges of r²SCAN+rVV10's orbitals, which they then hold still. Their energies and forces, of which VASP can warn, aren't used. HSE06's exact exchange is on VASP's coarser grid (PRECFOCK = Fast), which by an estimate puts about 1% of such cases off by 0.02 to 0.05 eV, or over 10% of a small value.", "search": "Paths were searched with the potential PET-MAD (PET-MAD-S 1.6, learned from r²SCAN without spin), with D3(BJ) added. From 2 choices of reacting atoms it relaxed 152 poses with the bonds half made, tried to climb from 2 of them to saddles, and drove the bonds from 16 other starts, and found 16 paths, repeats included. 4 of the lowest paths were then tried in DFT. The record gives one that runs downhill from the gas if there is one, and otherwise the lowest, preferring those without side reactions. Each saddle has a negative curvature in DFT, and was followed down on both sides. A lower path, or another reaction altogether, may exist. Any barrier between the gas and the path's start wasn't searched for in DFT. Beside those counts, a second search from 21 new starts, with another learned potential, offered DFT one further path. The lowest product was also sought by a second search, from new starts.", "clusters": "A value “on a cluster” is the slab's in HSE06-D3(BJ), plus the named method's less HSE06-D3(BJ)'s on H20F3Ge7N, which is cut from each structure around the reacting atoms, with H on its 13 cut bonds. A gas is its own cluster. Those runs are PySCF's, all-electron and scalar-relativistic (X2C), with density fitting and no counterpoise correction. The functionals are in x2c-TZVPPall with added diffuse functions, and the VV10 and rVV10 terms are evaluated on densities that were converged without them. Whatever the cluster leaves out, such as most of a molecule's binding by dispersion, stays the hybrid's. As a test of the cut, the change from r²SCAN+rVV10 to HSE06-D3(BJ) in the barrier differs by 0.02 eV between cluster and slab, or 1% of that value. In six steps of deposition, ωB97M-V's values on a cluster lay a mean 0.07 eV (6%) from its values on the whole slab in our DFT code, mostly binding more, and 0.19 eV (25%) for one adsorption.", "zero_point_terms": "They are harmonic, from the vibrations of 16 atoms at and around the reacting bonds, with all the others held. DFT's are from central differences of 0.03 Å, which soften the turning of an X–H, so that a free H₂'s or HF's reads up to about 200i cm⁻¹. "}, "known_errors": ["Where 17 saddles from the same search were set against experiments, mostly for small molecules on silicon and metals, r²SCAN+rVV10's energy from the gas was off by 0.38 eV on average (70% of their mean size), and too low in 16. Against seven measured activation energies of eliminations from silanes, halodisilanes and germanes in the gas, r²SCAN+rVV10 with zero-point terms was off by 0.18 eV on average (8%), and missed our mark on the changes between like reactions (0.28 eV off, or about 100% of their mean size). On those molecules ωB97M-V (7%) and CCSD(T) (5%) met our marks. The highest step of one atom's removal didn't predict the measured activation energies of eight whole etches of Si and SiO₂, and missed our mark. Three of those, all by halogens or their atoms, had a stage for which no path to a stable product was found, and the other five were off by 0.8 eV on average (about 80%). These checks, and any counts of repeated searches, are from calculations in our DFT code, another code. The quickest 26 of 28 steps that were searched afresh in both codes had the same sort of outcome, though in one a search found only a part of the path. Their r²SCAN+rVV10 barriers and other energies differed by a mean 0.018 eV (under 2%), and by at most 0.05 eV but for two reaction energies (0.13 and 0.28 eV), whose searches probably found different products. The other 2 weren't compared.", "In a random 44 steps with a whole barrier, a harder search from another seed moved that by a mean 0.04 eV (3%), and lowered no highest saddle by over 0.05 eV, but in two it found only a barrier 0.3 or 0.5 eV (5 or 48%) higher. Of eight with a partial or stray path, it lowered one by 1.05 eV (75% of those barriers' mean). Of 11 with no barrier, it gave a saddle in one. ", "Energies are electronic ones, extrapolated to no smearing, with no zero-point, thermal or entropy terms and no spin–orbit coupling. They hold for this slab and coverage, and the slab's size wasn't varied for this case.", "A surface that earlier steps prepared may not be in its lowest form. "], "reacting_bonds": {"mechanism_searched": "The reacting Ge atom gains F, and the Ge atom from which it parts gains H. The proton goes by way of NH₃, which takes it and gives up one of its own.", "site_and_mechanism": "by a relay", "bonds_to_form": ["Ge46–F75", "N77–H76", "Ge40–H78"], "bonds_to_break": ["F75–H76", "N77–H78", "Ge46–Ge40"]}, "outcome": "Two saddles were found on the path.", "values": [{"quantity": "barrier", "definition": "The energy of saddle 2 less that of the adsorbed complex. It's the path's largest rise from a minimum to a later saddle. The path itself starts 0.03 eV above the latter, and no barrier between those two was calculated.", "eV": {"r²SCAN+rVV10": 1.45, "HSE06-D3(BJ)": 1.65, "rev-vdW-DF2": 1.48, "RPBE": 1.77, "ωB97M-V on a cluster": 1.54, "r²SCAN+rVV10 on a finer k-mesh": 1.44}, "agreement": "The slab's 3 methods with dispersion span 0.20 eV, or 14% of r²SCAN+rVV10's value.", "zero_point_term_to_add_eV": {"r²SCAN+rVV10": -0.1}}, {"quantity": "saddle's energy from the gas", "definition": "The energy of saddle 2 less that of the reactants apart. It's negative where the saddle lies below the gas's level.", "eV": {"r²SCAN+rVV10": 0.34, "HSE06-D3(BJ)": 0.61, "rev-vdW-DF2": 0.4, "RPBE": 1.21, "ωB97M-V on a cluster": 0.57, "r²SCAN+rVV10 on a finer k-mesh": 0.32}, "agreement": "The slab's 3 methods with dispersion agree on the sign, and span 0.27 eV, or 79% of r²SCAN+rVV10's value. RPBE, without dispersion, has the same sign as r²SCAN+rVV10.", "zero_point_term_to_add_eV": {"r²SCAN+rVV10": 0.06}}, {"quantity": "reverse barrier", "definition": "The energy of saddle 2 less that of the path's end. It's the largest such rise on the way back from the path's end.", "eV": {"r²SCAN+rVV10": 0.74, "HSE06-D3(BJ)": 0.83, "rev-vdW-DF2": 0.66, "RPBE": 0.82, "ωB97M-V on a cluster": 1.0, "r²SCAN+rVV10 on a finer k-mesh": 0.74}, "agreement": "The slab's 3 methods with dispersion span 0.17 eV, or 23% of r²SCAN+rVV10's value.", "zero_point_term_to_add_eV": {"r²SCAN+rVV10": -0.03}}, {"quantity": "adsorption energy", "definition": "The energy of the adsorbed complex less that of the reactants apart. It's negative where the gas binds, before it reacts. Only places near the reacting sites were searched.", "eV": {"r²SCAN+rVV10": -1.12, "HSE06-D3(BJ)": -1.05, "rev-vdW-DF2": -1.08, "RPBE": -0.57, "ωB97M-V on a cluster": -0.97, "r²SCAN+rVV10 on a finer k-mesh": -1.12}, "agreement": "The slab's 3 methods with dispersion agree on the sign, and span 0.07 eV, or 6% of r²SCAN+rVV10's value. RPBE, without dispersion, has the same sign as r²SCAN+rVV10.", "zero_point_term_to_add_eV": {"r²SCAN+rVV10": 0.16}}, {"quantity": "reaction energy", "definition": "The energy of the products apart less that of the reactants apart. It's negative where the step releases energy. The surface after was relaxed from this path's end, and may not be in its lowest form.", "eV": {"r²SCAN+rVV10": -0.09, "HSE06-D3(BJ)": 0.05, "rev-vdW-DF2": 0.02, "RPBE": 0.23, "ωB97M-V on a cluster": -0.12, "r²SCAN+rVV10 on a finer k-mesh": -0.11}, "agreement": "The slab's 3 methods with dispersion disagree on the sign, and span 0.14 eV. RPBE, without dispersion, has the opposite sign to r²SCAN+rVV10.", "zero_point_term_to_add_eV": {"r²SCAN+rVV10": 0.01}}, {"quantity": "reaction energy before anything leaves", "definition": "The energy of the path's end less that of the reactants apart.", "eV": {"r²SCAN+rVV10": -0.4, "HSE06-D3(BJ)": -0.22, "rev-vdW-DF2": -0.26, "RPBE": 0.39, "ωB97M-V on a cluster": -0.43, "r²SCAN+rVV10 on a finer k-mesh": -0.43}, "agreement": "The slab's 3 methods with dispersion agree on the sign, and span 0.18 eV, or 45% of r²SCAN+rVV10's value. RPBE, without dispersion, has the opposite sign to r²SCAN+rVV10.", "zero_point_term_to_add_eV": {"r²SCAN+rVV10": 0.09}}, {"quantity": "desorption energy of what leaves", "definition": "The energy of the products apart less that of the path's end. It includes the surface's relaxation afterwards, and no barrier to it was searched for.", "eV": {"r²SCAN+rVV10": 0.31, "HSE06-D3(BJ)": 0.27, "rev-vdW-DF2": 0.28, "RPBE": -0.15, "ωB97M-V on a cluster": 0.31, "r²SCAN+rVV10 on a finer k-mesh": 0.31}, "agreement": "The slab's 3 methods with dispersion agree on the sign, and span 0.04 eV, or 13% of r²SCAN+rVV10's value. RPBE, without dispersion, has the opposite sign to r²SCAN+rVV10.", "zero_point_term_to_add_eV": {"r²SCAN+rVV10": -0.08}}], "rate_constants": {"about": "log₁₀ of rates in s⁻¹ over one saddle at one site, by harmonic transition-state theory. Each takes its method's energies, and r²SCAN+rVV10's quantum vibrations of the atoms that the zero-point terms cover, with those under 50 cm⁻¹ raised to that. The spread is that of the methods with dispersion. It isn't the whole error, since tunnelling, other paths, anharmonic motion and the other atoms' entropy are left out. None is given where a barrier is too low for the theory, or from a molecule that the method binds by under 3kT. They haven't been checked against measurements, and aren't rates of growth or etching.", "tables": [{"of": "From the adsorbed complex over saddle 2. The molecule can desorb instead, so this doesn't rank gases by how readily they react.", "rates": [{"celsius": 25, "log10_per_second": {"r²SCAN+rVV10": -11.2, "HSE06-D3(BJ)": -14.5, "rev-vdW-DF2": -11.6, "RPBE": -16.6, "ωB97M-V on a cluster": -12.6}, "spread_in_decades": 3.3}, {"celsius": 250, "log10_per_second": {"r²SCAN+rVV10": -1.4, "HSE06-D3(BJ)": -3.3, "rev-vdW-DF2": -1.6, "RPBE": -4.5, "ωB97M-V on a cluster": -2.2}, "spread_in_decades": 1.9}, {"celsius": 600, "log10_per_second": {"r²SCAN+rVV10": 3.9, "HSE06-D3(BJ)": 2.8, "rev-vdW-DF2": 3.8, "RPBE": 2.0, "ωB97M-V on a cluster": 3.4}, "spread_in_decades": 1.1}]}, {"of": "Backwards from the path's end over saddle 2. The molecule can desorb instead, so this doesn't rank gases by how readily they react.", "rates": [{"celsius": 25, "log10_per_second": {"r²SCAN+rVV10": 0.4, "HSE06-D3(BJ)": -1.0, "rev-vdW-DF2": 1.8, "RPBE": null, "ωB97M-V on a cluster": -4.0}, "spread_in_decades": 5.8}, {"celsius": 250, "log10_per_second": {"r²SCAN+rVV10": 5.6, "HSE06-D3(BJ)": 4.7, "rev-vdW-DF2": 6.4, "RPBE": null, "ωB97M-V on a cluster": 3.1}, "spread_in_decades": 3.3}, {"celsius": 600, "log10_per_second": {"r²SCAN+rVV10": 8.3, "HSE06-D3(BJ)": null, "rev-vdW-DF2": null, "RPBE": null, "ωB97M-V on a cluster": null}}]}]}, "notes": ["Where two minima follow each other on the path, the saddle between them wasn't located. They can differ in conformation or in bonding.", "A separate search over sites and conformers found no product of this equation alone that lies more than 0.05 eV below this path's."], "states": {"about": "All of these are r²SCAN+rVV10's, unless a key names another method. An atom's number is its place in the cell, and a bonded neighbour is any atom within about 1.3 times the sum of the covalent radii, which at a saddle can be a mere contact. Energies count from the surface before the step, with any arriving gas far away. An imaginary wavenumber is from DFT's curvature along a direction that the optimiser's model gave, so its size is roughly a lower limit. Stiff vibrations are the harmonic ones above 1300 cm⁻¹, of the atoms around the reacting bonds alone. A slab's gap and edges are those of the whole thin slab at its k-points, surface states and underside included, so they aren't the material's own. Those points omit Γ, so they can overstate even the slab's gap, and serve only to compare states. Where a molecule has no bound empty level, its LUMO is a state of its box. The dipole is the whole cell's, and is positive where its positive end is on top. Bader's charges are left out where their basins were doubtful, and on a slab with covalent bonds between like atoms, where their signs can mislead. Hirshfeld's are on another scale, and are usually several times smaller. ", "in_order": [{"state": "the surface before the step", "is": "a minimum", "lengths_Å": {"Ge46–Ge40": 2.45}, "stiff_vibrations_per_cm": [2083, 2105], "bonded_neighbours_Å": {"Ge40": "Ge49 2.43, Ge50 2.44, Ge46 2.45, Ge31 2.47", "Ge46": "F73 1.76, F72 1.78, Ge40 2.45, Ge37 2.45"}, "hirshfeld_charges_e": {"Ge40": 0.01, "Ge46": 0.32}, "gap_eV": {"r²SCAN+rVV10": 1.55, "HSE06-D3(BJ)": 1.89}, "band_edges_from_the_vacuum_eV": {"r²SCAN+rVV10": {"highest_filled": -5.2, "lowest_empty": -3.65}, "HSE06-D3(BJ)": {"highest_filled": -5.38, "lowest_empty": -3.49}}, "dipole_e_Å": -0.34}, {"state": "the first arriving gas", "is": "a molecule of HF", "lengths_Å": {"F75–H76": 0.92}, "stiff_vibrations_per_cm": [4055], "bonded_neighbours_Å": {"F75": "H76 0.92", "H76": "F75 0.92"}, "hirshfeld_charges_e": {"F75": -0.22, "H76": 0.22}, "homo_lumo_gap_eV": {"r²SCAN+rVV10": 9.72, "HSE06-D3(BJ)": 10.73}}, {"state": "the second arriving gas", "is": "a molecule of NH₃", "lengths_Å": {"N77–H78": 1.01}, "stiff_vibrations_per_cm": [1663, 1665, 3449, 3570, 3574], "bonded_neighbours_Å": {"N77": "H79 1.01, H78 1.01, H80 1.01", "H78": "N77 1.01"}, "hirshfeld_charges_e": {"N77": -0.3, "H78": 0.1}, "homo_lumo_gap_eV": {"r²SCAN+rVV10": 6.21, "HSE06-D3(BJ)": 6.75}}, {"state": "the adsorbed complex", "is": "a minimum off the path, the lowest that was found with the gas whole, which may lie at another site", "energy_eV": -1.12, "lengths_Å": {"N77–H76": 1.51, "F75–H76": 1.01, "N77–H78": 1.02, "H78–F73": 1.93, "F75–Ge42": 3.24}, "stiff_vibrations_per_cm": [1653, 1675, 2094, 2112, 2449, 3404, 3521, 3568], "bonded_neighbours_Å": {"Ge42": "Ge48 2.43, Ge51 2.44, Ge49 2.44, Ge33 2.47", "F73": "Ge46 1.79", "F75": "H76 1.01", "H76": "F75 1.01", "N77": "H79 1.01, H80 1.02, H78 1.02", "H78": "N77 1.02"}, "hirshfeld_charges_e": {"Ge42": 0.03, "F73": -0.21, "F75": -0.26, "H76": 0.09, "N77": -0.19, "H78": 0.1}, "gap_eV": {"r²SCAN+rVV10": 1.55, "HSE06-D3(BJ)": 1.88}, "dipole_e_Å": 0.03}, {"state": "the path's start", "is": "a minimum", "energy_eV": -1.08, "lengths_Å": {"Ge46–F75": 3.11, "N77–H76": 1.43, "Ge40–H78": 4.34, "F75–H76": 1.04, "N77–H78": 1.02, "Ge46–Ge40": 2.48}}, {"state": "saddle 1", "is": "a saddle", "energy_eV": -0.98, "lengths_Å": {"Ge46–F75": 2.33, "N77–H76": 1.28, "Ge40–H78": 4.02, "F75–H76": 1.14, "N77–H78": 1.02, "Ge46–Ge40": 2.5}, "angles_deg": {"H76–F75–Ge46": 105, "Ge40–Ge46–F75": 78, "F75–H76–N77": 171, "H78–N77–H76": 101, "N77–H78–Ge40": 92, "Ge46–Ge40–H78": 53}, "bonded_neighbours_Å": {"Ge40": "Ge49 2.44, Ge50 2.44, Ge31 2.48, Ge46 2.50", "Ge46": "F73 1.78, F72 1.81, F75 2.33, H74 1.90, Ge37 2.46, Ge40 2.50", "F75": "H76 1.14, Ge46 2.33", "H76": "F75 1.14, N77 1.28", "N77": "H79 1.01, H80 1.01, H78 1.02, H76 1.28", "H78": "N77 1.02"}, "hirshfeld_charges_e": {"Ge40": 0.02, "Ge46": 0.32, "F75": -0.22, "H76": 0.1, "N77": -0.14, "H78": 0.12}, "gap_eV": {"r²SCAN+rVV10": 1.52, "HSE06-D3(BJ)": 1.86}, "dipole_e_Å": 0.48}, {"state": "intermediate 1", "is": "a minimum", "energy_eV": -1.03, "lengths_Å": {"Ge46–F75": 1.96, "N77–H76": 1.09, "Ge40–H78": 3.78, "F75–H76": 1.44, "N77–H78": 1.04, "Ge46–Ge40": 2.53}}, {"state": "intermediate 2", "is": "a minimum", "energy_eV": -1.11, "lengths_Å": {"Ge46–F75": 1.9, "N77–H76": 1.05, "Ge40–H78": 4.56, "F75–H76": 1.59, "N77–H78": 1.06, "Ge46–Ge40": 2.51}}, {"state": "saddle 2", "is": "a saddle", "energy_eV": 0.34, "lengths_Å": {"Ge46–F75": 1.76, "N77–H76": 1.02, "Ge40–H78": 1.71, "F75–H76": 1.96, "N77–H78": 1.53, "Ge46–Ge40": 3.77}, "angles_deg": {"H76–F75–Ge46": 105, "Ge40–Ge46–F75": 102, "F75–H76–N77": 133, "H78–N77–H76": 111, "N77–H78–Ge40": 153, "Ge46–Ge40–H78": 47}, "imaginary_wavenumber_per_cm": 858, "stiff_vibrations_per_cm": [1587, 1643, 2028, 2081, 3422, 3548, 3579], "bonded_neighbours_Å": {"Ge40": "H78 1.71, Ge49 2.43, Ge50 2.44, Ge31 2.48", "Ge46": "F73 1.74, F72 1.75, F75 1.76, Ge37 2.45", "F75": "Ge46 1.76", "H76": "N77 1.02", "N77": "H80 1.01, H79 1.01, H76 1.02", "H78": "Ge40 1.71"}, "hirshfeld_charges_e": {"Ge40": -0.01, "Ge46": 0.46, "F75": -0.21, "H76": 0.11, "N77": -0.17, "H78": 0.0}, "gap_eV": {"r²SCAN+rVV10": 1.34, "HSE06-D3(BJ)": 1.73}, "dipole_e_Å": -0.19}, {"state": "the path's end", "is": "a minimum", "energy_eV": -0.4, "lengths_Å": {"Ge46–F75": 1.75, "N77–H76": 1.02, "Ge40–H78": 1.53, "F75–H76": 2.18, "N77–H78": 3.41, "Ge46–Ge40": 3.89}, "stiff_vibrations_per_cm": [1636, 1664, 2099, 2103, 2106, 3434, 3555, 3560], "bonded_neighbours_Å": {"Ge40": "H78 1.53, Ge50 2.41, Ge49 2.41, Ge31 2.43", "Ge46": "F73 1.74, F72 1.75, F75 1.75, Ge37 2.46", "F75": "Ge46 1.75", "H76": "N77 1.02", "N77": "H80 1.01, H76 1.02, H79 1.02", "H78": "Ge40 1.53"}, "hirshfeld_charges_e": {"Ge40": 0.05, "Ge46": 0.48, "F75": -0.2, "H76": 0.09, "N77": -0.27, "H78": -0.07}, "gap_eV": {"r²SCAN+rVV10": 1.46, "HSE06-D3(BJ)": 1.84}, "dipole_e_Å": -0.29}, {"state": "the surface after the step", "is": "a minimum", "lengths_Å": {"Ge46–F75": 1.74, "Ge40–H78": 1.53, "Ge46–Ge40": 3.83}, "stiff_vibrations_per_cm": [2091, 2097, 2108], "bonded_neighbours_Å": {"Ge40": "H78 1.53, Ge50 2.41, Ge49 2.41, Ge31 2.42", "Ge46": "F73 1.74, F72 1.74, F75 1.74, Ge37 2.47", "F75": "Ge46 1.74", "H78": "Ge40 1.53"}, "hirshfeld_charges_e": {"Ge40": 0.05, "Ge46": 0.48, "F75": -0.22, "H78": -0.08}, "gap_eV": {"r²SCAN+rVV10": 1.47, "HSE06-D3(BJ)": 1.84}, "band_edges_from_the_vacuum_eV": {"r²SCAN+rVV10": {"highest_filled": -5.45, "lowest_empty": -3.98}, "HSE06-D3(BJ)": {"highest_filled": -5.65, "lowest_empty": -3.81}}, "dipole_e_Å": -0.51}, {"state": "the leaving gas", "is": "a molecule of NH₃", "lengths_Å": {"N77–H76": 1.01}, "stiff_vibrations_per_cm": [1661, 1662, 3443, 3564, 3565], "bonded_neighbours_Å": {"H76": "N77 1.01", "N77": "H80 1.01, H79 1.01, H76 1.01"}, "hirshfeld_charges_e": {"H76": 0.1, "N77": -0.3}, "homo_lumo_gap_eV": {"r²SCAN+rVV10": 6.21, "HSE06-D3(BJ)": 6.76}}]}, "structures": {"about": "Positions in Å of the reacting groups and the atoms that hold them, with the vacuum along +z. The minima and saddles are r²SCAN+rVV10's. The slab is periodic in its plane, so two bonded atoms may be printed a cell apart.", "the path's start": "Ge31 5.97 8.06 11.71; Ge37 1.92 8.22 14.08; Ge40 6.07 8.14 14.20; Ge46 3.92 7.56 15.28; Ge49 8.08 6.97 14.92; Ge50 6.04 10.48 14.88; F72 4.00 8.76 16.64; F73 3.42 6.27 16.40; H74 4.03 6.03 14.07; F75 6.12 5.91 16.74; H76 5.66 6.31 17.59; N77 4.93 6.91 18.65; H78 4.55 7.77 18.25; H79 4.15 6.31 18.88; H80 5.44 7.14 19.50", "saddle 1": "Ge31 5.96 8.07 11.69; Ge37 1.97 8.17 14.10; Ge40 6.02 8.13 14.16; Ge46 3.94 7.43 15.38; Ge49 8.04 6.97 14.86; Ge50 6.03 10.47 14.85; F72 4.01 8.68 16.69; F73 3.07 6.27 16.39; H74 4.08 5.98 14.15; F75 5.60 6.28 16.54; H76 5.85 6.94 17.43; N77 6.01 7.82 18.35; H78 5.28 8.49 18.10; H79 5.86 7.47 19.29; H80 6.92 8.27 18.30", "saddle 2": "Ge31 5.99 8.04 11.73; Ge37 1.80 8.27 14.16; Ge40 5.91 8.01 14.21; Ge46 2.80 7.73 16.33; Ge49 8.08 7.06 14.76; Ge50 5.98 10.35 14.87; F72 4.17 8.51 17.11; F73 1.57 8.30 17.43; H74 3.80 6.07 14.36; F75 2.91 6.08 16.93; H76 4.83 5.73 17.10; N77 5.66 6.26 16.84; H78 5.44 6.96 15.49; H79 5.75 7.05 17.47; H80 6.48 5.68 16.88", "the path's end": "Ge31 6.05 8.09 11.61; Ge37 1.79 8.22 14.18; Ge40 6.05 8.18 14.05; Ge46 2.92 7.58 16.27; Ge49 7.96 6.97 14.88; Ge50 5.96 10.45 14.86; F72 4.40 8.29 16.85; F73 1.83 8.19 17.48; H74 3.85 6.02 14.39; F75 3.04 5.93 16.84; H76 5.08 5.39 17.41; N77 5.97 5.80 17.15; H78 4.76 7.47 14.43; H79 5.92 6.78 17.43; H80 6.68 5.37 17.74"}, "run_times": ["search for the lowest product with the learned potential PET-MAD and D3(BJ), 3 runs (74 to 80 atoms): 107 to 235 s each on 16 vCPUs (AMD EPYC, Intel Xeon).", "relaxations with the learned potential PET-MAD and D3(BJ) (74 atoms): 155 s on 8 vCPUs (AMD EPYC).", "search for the step's paths with the learned potential PET-MAD and D3(BJ) (80 atoms): 1,755 s on 16 vCPUs (AMD EPYC).", "starts for a second search with the learned potential PET-MAD and D3(BJ) (80 atoms): 201 s on 8 vCPUs (AMD EPYC).", "searches for saddles and their ends with a learned potential, and not DFT (80 atoms): 82 s on one shared H100.", "single points on a second search's paths with the learned potential PET-MAD and D3(BJ) (80 atoms): 74 s on 4 vCPUs (AMD EPYC).", "first guesses at the step's saddles with the learned potential PET-MAD and D3(BJ) (76 atoms): 196 s on 16 vCPUs (AMD EPYC).", "relaxations with a learned potential, and not DFT (76 atoms): 41 s on one shared H100.", "checks of the proposed structures with the learned potential PET-MAD and D3(BJ) (76 atoms): 23 s on 8 vCPUs (AMD EPYC).", "single points of a molecule or a capped cluster in HSE06-D3(BJ), ωB97M-V, r²SCAN+rVV10, in a triple-zeta basis, in PySCF, 6 runs (25 to 31 atoms): 297 to 461 s each on 16 vCPUs (AMD EPYC, Intel Xeon).", "single points of a molecule or a capped cluster in HSE06-D3(BJ), ωB97M-V, r²SCAN+rVV10, in a triple-zeta basis, in PySCF, 3 runs (2 to 4 atoms): 8 to 16 s each on 8 vCPUs (AMD EPYC)."]}